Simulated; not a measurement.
{"material": "Fd-3m LaRh₂(100) on Fd-3m Bi₂Ru₂O₇(100)", "family": "joints between two conductors", "design": {"substrate": "Bi2Ru2O7", "film": "LaRh2", "fit": 1}, "method": "One abrupt interface between two stoichiometric slabs in vacuum, at 0 K, with the film strained to the substrate. Indices are on the axes of each space group's standard setting. Each crystal was relaxed beforehand in r²SCAN+rVV10 in VASP. The learned potential PET-MAD ranked its faces and endings, and with D3 chose the arrangement, and but for magnetic metals and some other magnets set the film's thinning and inner displacements and each slab's far face, which DFT holds as they are. r²SCAN+rVV10 in our DFT code (PAW, 480 eV, dipole correction) relaxed up to 6 Å on each side of the interface, and the same atoms of each slab alone, for up to three pairs of endings. The values are those of the pair with the highest work of separation less the cost of its two cuts, which is the potential's less what the bare slabs gain in DFT.", "check_against_measurements": {"summary": "The works were compared with published values for 30 pairs. The 6 pairs of solid elements, whose values rest on estimated surface energies, were 0.27 J/m² off (root mean square), but the 24 of a metal on a carbide, nitride or boride, mostly measured as liquid drops and then raised by 28% (the median by which the solid metals' calculated surface energies exceed their liquids' measured surface tensions), were 1.3 J/m² too high on average, and their differences hardly beat predicting none (1.15 against 1.26 J/m²). The work functions of 41 faces, nearly all of elements, were 0.31 eV off, and 0.11 eV too low on average. Works between other compounds, and the distance, are unchecked. About a fifth of the library was added after this comparison: most of its magnets, ordered alloys and semimetals, every crystal of over 24 atoms, and those with Pr, Nd or a noble gas.", "properties": {"work of separation": {"bar": "missed, with an error in a change of 1.18 J/m², against a bar of 0.45 and 1.44 for predicting no change", "least_change_taken_as_resolved": "1.45 J/m²"}, "contact potential": {"bar": "missed, with an error in a change of 0.41 eV, against a bar of 0.30 and 0.82 for predicting no change", "least_change_taken_as_resolved": "0.45 eV"}}}, "warnings": ["Nothing tests how far the two crystals would react in time, or whether this interface could be grown. Other faces, endings or oxygen contents can give very different values."], "caution": "Some of these results are doubtful; see the notes after them.", "substrate": {"formula": "Bi2Ru2O7", "space_group": "Fd-3m", "lattice_lengths_A": [10.266, 10.266, 10.266], "face": "(100)", "cells_in_the_ending": 1, "outer_planes_before_relaxing": "BiRu, O at 0.8 Å, O₅ at 1.3 Å, O at 1.8 Å (the cut goes through a plane of Bi₂Ru₂, and leaves it partly filled, with BiRu)", "on_the_relaxed_bare_face": "each element's outermost atom lies at a depth of 0.0 Å for O, 1.4 Å for Bi and 1.5 Å for Ru", "bare_work_function_eV": 4.88}, "film": {"formula": "LaRh2", "space_group": "Fd-3m", "lattice_lengths_A": [7.628, 7.628, 7.628], "face": "(100)", "cells_in_the_ending": 1, "outer_planes_before_relaxing": "La, Rh₂ at 1.0 Å, La at 1.9 Å, Rh₂ at 2.9 Å", "on_the_relaxed_bare_face": "each element's outermost atom lies at a depth of 0.0 Å for La and 1.1 Å for Rh", "note": "The lattice lengths are the unstrained crystal's, and the bare levels the strained film's.", "bare_work_function_eV": 2.49}, "fit": "2 cells of LaRh₂(100) on 1 of Bi₂Ru₂O₇(100), with [010] along [011], in 52.7 Å² and 97 atoms; the film is strained by −4.8% and −4.8% in the plane and +6.1% along its normal", "values": {"work_of_separation_J_per_m2": 3.87, "shortest_distance_across_A": 2.28, "contact_potential_eV": -2.38}, "standard_errors": {}, "definitions": {"work_of_separation_J_per_m2": "The energy to part the interface into two relaxed slabs, with the film still strained.", "shortest_distance_across_A": "The shortest distance between an atom of the substrate and one of the film.", "contact_potential_eV": "The film's work function less the substrate's, on the bare faces that join."}, "search": ["the learned potential PET-MAD, with D3's dispersion, relaxed 32 placings of 3 pairs of endings, and has a work of separation of 4.12 J/m² for this one", "Bi₂Ru₂O₇ ends, before relaxing and in one cell of its face, in BiRu, O at 0.8 Å, O₅ at 1.3 Å, O at 1.8 Å (the cut goes through a plane of Bi₂Ru₂, and leaves it partly filled, with BiRu)", "LaRh₂ ends, before relaxing and in one cell of its face, in La, Rh₂ at 1.0 Å, La at 1.9 Å, Rh₂ at 2.9 Å"], "other_endings": ["in the same DFT with LaRh₂ ending in Rh, La at 1.0 Å, Rh₂ at 1.9 Å, La at 2.9 Å (the cut goes through a plane of Rh₂, and leaves it partly filled, with Rh), which ranks 0.91 J/m² behind: contact potential −1.78 eV and work of separation 3.10 J/m², with a bare work function of 3.10 eV for LaRh₂ and Rh–O nearest across (its joined cell's furthest atom, of La, moved 2.34 Å; less sure, for a rearranged joined cell, a rearranged bare slab and the start of a reaction or of mixing)"], "bonding": "shortest distance across 2.28 Å (La–O, the film's atom first); contacts within 1.17 times their covalent radii and 0.7 Å of both atoms' shortest: La–O 17.1 per nm² at 2.28–2.78 Å, Rh–Ru 3.8 per nm² at 2.48–2.52 Å, Rh–Bi 3.8 per nm² at 2.67–2.71 Å", "structure": {"cell_A": [[7.259, 0.0, 0.0], [0.0, 7.259, 0.0], [0.0, 0.0, 40.32]], "symbols": "Bi Ru O O O O O O O Bi Bi Ru Ru O O O O O O O Bi Bi Ru Ru O O O O O O O Bi Bi Ru Ru O O O O O O O Bi Bi Ru Ru O O O O O O O Bi Ru Rh Rh La Rh Rh La Rh Rh La Rh Rh La Rh Rh La Rh Rh La Rh Rh La Rh Rh La Rh Rh La Rh Rh La Rh Rh La Rh Rh La Rh Rh La Rh Rh La", "substrate_atoms": 55, "positions_from_the_learned_potential_A": [[3.63, 1.24, 6.81], [7.26, 5.7, 7.03], [0.0, 3.84, 7.4], [3.63, 3.27, 7.3], [1.57, 5.96, 7.87], [5.62, 1.46, 7.84], [1.64, 1.47, 7.84], [5.68, 5.96, 7.86], [3.63, 0.12, 8.62], [1.82, 3.44, 8.76], [5.44, 3.44, 8.76], [5.44, 0.01, 9.27], [1.82, 0.02, 9.28], [0.0, 7.24, 10.02], [0.0, 3.59, 10.2], [2.11, 1.55, 10.46], [5.12, 5.89, 10.57], [2.14, 5.89, 10.57], [5.15, 1.55, 10.46], [3.63, 3.64, 11.12], [0.0, 5.42, 11.64], [0.0, 1.89, 11.69], [3.63, 1.87, 11.73], [3.63, 5.42, 11.72], [3.63, -0.0, 12.53], [0.0, -0.0, 13.0], [5.11, 2.15, 13.0], [2.15, 5.11, 13.0], [5.11, 5.11, 13.0], [2.15, 2.15, 13.0], [-0.0, 3.63, 13.48], [5.34, 7.25, 14.1], [1.74, 7.19, 14.33], [1.78, 3.62, 14.26], [5.48, 3.62, 14.28], [3.63, 3.64, 15.16], [3.65, 7.24, 15.6], [5.75, 5.06, 15.65], [1.47, 2.13, 15.55], [5.77, 2.16, 15.58], [1.48, 5.09, 15.61], [0.03, 7.21, 16.09], [3.65, 1.89, 16.69], [3.7, 5.32, 16.71], [0.01, 5.43, 16.91], [7.25, 1.75, 16.83], [0.04, 3.57, 17.68], [3.62, 3.63, 18.27], [1.27, 5.73, 18.43], [5.69, 1.5, 18.12], [1.46, 1.35, 18.12], [5.72, 5.65, 18.25], [3.32, 1.32, 19.94], [5.55, 3.59, 19.27], [1.92, 7.13, 19.55], [0.77, 4.27, 33.51], [2.58, 2.48, 33.51], [1.67, 7.0, 33.15], [2.6, 4.3, 31.63], [0.75, 2.45, 31.63], [7.11, 5.19, 30.74], [4.41, 4.27, 29.67], [2.57, 6.1, 29.66], [1.67, 3.38, 28.67], [6.21, 4.28, 27.62], [0.77, 6.1, 27.62], [3.49, 5.19, 26.61], [0.76, 4.28, 25.58], [2.59, 2.47, 25.63], [1.69, 7.02, 24.56], [2.59, 4.26, 23.62], [0.82, 2.41, 23.6], [7.18, 5.19, 22.45], [4.47, 4.32, 21.72], [2.63, 6.0, 21.6], [1.71, 3.25, 19.46], [4.4, 0.64, 33.51], [6.21, 6.11, 33.51], [5.3, 3.37, 33.15], [6.23, 0.67, 31.63], [4.38, 6.08, 31.63], [3.49, 1.56, 30.74], [0.78, 0.64, 29.67], [6.2, 2.47, 29.66], [5.3, 7.01, 28.67], [2.58, 0.65, 27.62], [4.4, 2.47, 27.62], [7.12, 1.56, 26.61], [4.39, 0.65, 25.63], [6.22, 6.1, 25.57], [5.3, 3.35, 24.56], [6.16, 0.68, 23.57], [4.38, 6.15, 23.59], [3.4, 1.61, 22.3], [0.7, 0.56, 21.61], [6.34, 2.53, 21.65], [5.33, 0.02, 19.83]], "relaxed_positions_A": [[3.63, 1.24, 6.81], [7.26, 5.7, 7.03], [0.0, 3.84, 7.4], [3.63, 3.27, 7.3], [1.57, 5.96, 7.87], [5.62, 1.46, 7.84], [1.64, 1.47, 7.84], [5.68, 5.96, 7.86], [3.63, 0.12, 8.62], [1.82, 3.44, 8.76], [5.44, 3.44, 8.76], [5.44, 0.01, 9.27], [1.82, 0.02, 9.28], [0.0, 7.24, 10.02], [0.0, 3.59, 10.2], [2.11, 1.55, 10.46], [5.12, 5.89, 10.57], [2.14, 5.89, 10.57], [5.15, 1.55, 10.46], [3.63, 3.64, 11.12], [0.0, 5.42, 11.64], [0.0, 1.89, 11.69], [3.63, 1.87, 11.73], [3.63, 5.42, 11.72], [3.63, 0.0, 12.53], [0.0, 0.0, 13.0], [5.11, 2.15, 13.0], [2.15, 5.11, 13.0], [5.11, 5.11, 13.0], [2.15, 2.15, 13.0], [0.0, 3.63, 13.48], [5.37, 7.26, 14.14], [1.76, 7.19, 14.29], [1.78, 3.63, 14.27], [5.48, 3.61, 14.29], [3.63, 3.63, 15.15], [3.64, 7.26, 15.59], [5.74, 5.1, 15.63], [1.48, 2.12, 15.57], [5.86, 2.2, 15.57], [1.45, 5.11, 15.58], [0.02, 7.23, 16.05], [3.51, 1.9, 16.71], [3.74, 5.35, 16.72], [0.0, 5.44, 16.9], [7.23, 1.75, 16.84], [0.02, 3.57, 17.71], [3.59, 3.64, 18.24], [1.21, 5.81, 18.42], [5.7, 1.5, 18.16], [1.51, 1.41, 18.12], [5.67, 5.61, 18.21], [3.35, 1.36, 19.96], [5.54, 3.54, 19.26], [1.96, 7.14, 19.47], [0.84, 4.26, 33.5], [2.65, 2.46, 33.5], [1.74, 6.99, 33.14], [2.67, 4.28, 31.62], [0.82, 2.43, 31.62], [7.18, 5.17, 30.73], [4.48, 4.25, 29.66], [2.64, 6.09, 29.65], [1.74, 3.36, 28.66], [6.28, 4.27, 27.61], [0.84, 6.08, 27.61], [3.56, 5.17, 26.6], [0.8, 4.24, 25.55], [2.67, 2.47, 25.6], [1.77, 7.0, 24.56], [2.62, 4.27, 23.56], [0.91, 2.35, 23.56], [7.23, 5.2, 22.52], [4.46, 4.25, 21.65], [2.67, 6.07, 21.59], [1.73, 3.31, 19.53], [4.47, 0.63, 33.5], [6.28, 6.09, 33.5], [5.37, 3.36, 33.14], [6.3, 0.65, 31.62], [4.45, 6.06, 31.62], [3.55, 1.54, 30.73], [0.85, 0.62, 29.66], [6.27, 2.46, 29.65], [5.37, 6.99, 28.66], [2.65, 0.64, 27.61], [4.47, 2.45, 27.61], [7.19, 1.54, 26.6], [4.42, 0.61, 25.58], [6.32, 6.14, 25.57], [5.35, 3.34, 24.6], [6.16, 0.74, 23.52], [4.5, 6.06, 23.57], [3.48, 1.56, 22.29], [0.68, 0.5, 21.54], [6.46, 2.61, 21.58], [5.37, -0.02, 19.81]], "largest_force_eV_per_A": 0.019}, "notes_on_the_results": {"warnings": ["The joined cell has rearranged, moving an atom of O in Bi₂Ru₂O₇ by 1.9 Å, and another search could end elsewhere.", "Alone, the slab of Bi₂Ru₂O₇ has rearranged, moving an atom of O by 2.1 Å. Its bare levels are that slab's, and the work is measured against it."]}, "run_times": ["structure search with the learned potential PET-MAD and D3 (97 atoms): 317 s on 16 vCPUs (AMD EPYC).", "r²SCAN+rVV10 relaxation of a slab in our DFT code, 5 runs (42 to 97 atoms): 81 to 574 s each on 16 vCPUs (Intel Xeon).", "r²SCAN+rVV10 single point of a slab in our DFT code, 5 runs (42 to 97 atoms): 106 to 486 s each on 16 vCPUs (Intel Xeon)."]}